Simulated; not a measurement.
{"formula": "AgCd2InSe4", "space_group": "I-42m", "property": "quasiparticle band gap", "method": {"name": "G₀W₀ from r²SCAN with the DFT code's correction for the incomplete basis, without phonons or spin–orbit coupling, but for the values that name the coupling", "program": "The DFT code, with the basis correction from", "known_error": "In our tests on 29 compounds of Ag, G₀W₀ from r²SCAN with the basis correction and the self-energy's diagonal alone missed 16 measured band gaps by 0.2 eV on average (by 7% in the median) and by 0.4 at worst, and was too wide in 4 and too narrow in 12. It lay from 0.27 eV below to 0.70 eV above the 13 measured optical gaps, which excitons can lower, and differed from them by 9% in the median. Spin–orbit coupling was included in those tests."}, "notes": ["For the gap with spin–orbit coupling, each band edge is moved as the coupling moves it in r²SCAN."], "structure": {"cell": {"a": 6.115, "c": 11.978}, "sites": [["Ag", "2a", 0, 0, 0], ["Cd", "4d", 0, 0.5, 0.25], ["In", "2b", 0, 0, 0.5], ["Se", "8i", 0.2468, 0.2468, 0.3769]], "relaxed_in": "r²SCAN+rVV10", "starting_structure": "a calculated one from the Alexandria database"}, "values": {"band_gap_eV": 1.42, "gap_type": "direct", "valence_top_at": "Γ", "conduction_bottom_at": "Γ", "least_direct_gap_eV": 1.42, "numerical_error_eV": 0.25, "quasiparticle_weight_at_valence_top": 0.75, "quasiparticle_weight_at_conduction_bottom": 0.79, "gap_between_the_same_states_in_r²SCAN_eV": 0.69, "gap_between_the_same_states_with_bare_exchange_eV": 6.5, "band_gap_with_spin_orbit_eV": 1.36, "least_direct_gap_with_spin_orbit_eV": 1.36}, "ground_state": {"method": "r²SCAN+rVV10", "program": "dft", "energy_above_hull_meV_per_atom": 1, "band_gap_eV": 0.64, "magnetic_order": "none"}, "notes_on_the_results": {"notes": ["G₀W₀ starts from r²SCAN without rVV10, whose gap on this structure is 0.69 eV.", "On 128 k-points, with the screening and the empty bands cut off at 100 eV, G₀W₀'s gap is an unconverged 1.11 eV between the final edge states. Extrapolating the mesh, from 64 and 128 points, changes that by +0.05 eV. The DFT code's own correction for the incomplete basis, taken from two further runs on that finer mesh, one without it and one with it and with the program's own choice of bands and screening cutoff, changes it by +0.25 eV. The numerical error is about ±0.25 eV, mostly from the basis. The basis's share of that error isn't measured for this crystal, but is taken as 40% of the correction, and at least 0.25 eV.", "The compact d levels of Ag converge very slowly with the basis in GW, so where they form a band edge, the gap rests on the DFT code's correction for that basis, and may be off by a few tenths of an eV.", "As is usual, this G₀W₀ takes only the self-energy's diagonal, and linearises the quasiparticle equation. The weights Z are from the runs without the basis correction.", "The DFT code gives the quasiparticle levels and their correction for the basis, and our own scripts extrapolate them in k-points and interpolate them onto a denser mesh of k-points."]}, "run_times": {"this_property": ["G₀W₀@r²SCAN quasiparticle energies with their ground state (8 atoms, 32 k-points, 577 bands, 100 eV screening cutoff): 54 s on 4 vCPUs (AMD EPYC).", "G₀W₀@r²SCAN quasiparticle energies with their ground state (8 atoms, 4×4×4 k-mesh, 577 bands, 100 eV screening cutoff): 25 s on 16 vCPUs (AMD EPYC).", "G₀W₀@r²SCAN quasiparticle energies with their ground state (8 atoms, 128 k-points, 577 bands, 100 eV screening cutoff): 54 s on 60 vCPUs (AMD EPYC).", "r²SCAN+rVV10 single point with band energies, 3 runs (8 atoms, 5×5×5 k-mesh): from 9 s (bands at 9 k-points) to 14 s (bands at 10 k-points) on 4 vCPUs, summing to 32 s.", "G₀W₀@r²SCAN quasiparticle energies without the basis correction, with their ground state (8 atoms, 128 k-points, 577 bands, 100 eV screening cutoff): 5.9 min on 4 vCPUs (Intel Xeon).", "G₀W₀@r²SCAN quasiparticle energies with the basis correction, with their ground state (8 atoms, 128 k-points, 364 bands, 100 eV screening cutoff): 4.9 min on 4 vCPUs (Intel Xeon).", "r²SCAN single point, 2 runs (8 atoms): 6 s (75 k-points) and 12 s (200 k-points) on 4 vCPUs (Intel Xeon 6975P-C).", "r²SCAN single point with band energies, 3 runs (8 atoms, 5×5×5 k-mesh): from 9 s (bands at 3 k-points) to 16 s (bands at 1 k-point) on 4 vCPUs, summing to 39 s.", "r²SCAN+SOC single point with band energies (8 atoms, 75 k-points, with a search for the band edges over many further k-points): 12 s on 16 vCPUs (AMD EPYC).", "Together these used 1.9 vCPU-hours."]}}